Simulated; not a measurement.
{"formula": "AgCuS", "space_group": "Pnma", "property": "band gap under pressure", "method": {"name": "r²SCAN, from cells of slightly less and more volume with the shape and atoms relaxed, at 0 K", "program": "dft", "known_error": "In our tests of r²SCAN on nine mostly stiff crystals without moments, the gap's dE/d ln V was on average 1.0 eV from the measured one and its dE/dP 7 meV per GPa, though a soft crystal's error per GPa can be many times that."}, "notes": ["The remaining notes are on the crystal's structure and ground state.", "A measured crystal that otherwise matches it is reported with a distortion to a lower symmetry, which the calculated one lacks.", "r²SCAN puts Cu's and Ag's filled d levels too high, so such a compound's gap is typically 0.6 to 1.1 eV too narrow, and can close."], "values": {"gap_slope_with_pressure_meV_per_GPa": 32.6, "gap_slope_with_log_volume_eV": -1.33, "least_direct_gap_slope_with_log_volume_eV": -1.33, "hydrostatic_bulk_modulus_GPa": 40.9}, "structure": {"cell": {"a": 8.156, "b": 3.98, "c": 6.577}, "sites": [["Ag", "4c", 0.0127, 0.25, 0.1787], ["Cu", "4c", 0.24, 0.25, 0.8015], ["S", "4c", 0.2268, 0.25, 0.4519]], "relaxed_in": "r²SCAN", "starting_structure": "a measured one from the Crystallography Open Database"}, "ground_state": {"method": "r²SCAN", "program": "dft", "energy_above_hull_meV_per_atom": 17, "band_gap_eV": 0.65, "magnetic_order": "none"}, "notes_on_the_results": {"notes": ["With 2% less and more volume (steps of 0.02 in ln V), and the shape and atoms relaxed, the pressure changes by +0.89 and −0.74 GPa, which is a bulk modulus of 40.9 GPa. Each 1% of volume changes a by 0.69%, b by 0.07% and c by 0.24%.", "The r²SCAN gap changes by +27 meV when squeezed and by −27 meV when stretched, so dE/d ln V is −1.33 eV and dE/dP is 32.6 meV per GPa.", "The gap stays direct, so the least direct gap has nearly the same slope.", "The remaining notes are on the crystal's structure and ground state.", "The crystal's relaxation began in space group Pmc2_1 with 12 atoms in the primitive cell, and ended within 0.03 Å of the higher symmetry of space group Pnma."]}, "run_times": {"this_property": ["r²SCAN relaxation in a fixed cell, 8 runs (12 atoms, 200 k-points): from 13 s (1 step) to 39 s (5 steps) on 16 vCPUs (AMD EPYC), summing to 3.5 min.", "r²SCAN single point with band energies, 3 runs (12 atoms, 108 k-points): from 36 s (bands at 42 k-points) to 41 s (bands at 54 k-points) on 4 vCPUs (AMD EPYC), summing to 1.9 min.", "Together these used 64 vCPU-minutes."]}}